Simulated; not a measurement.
{"material": "amorphous SiO₂/largely crystalline HfO₂ with an oxide layer of Te, at 10.9×10¹⁴ cations/cm²", "family": "thinner and thicker dipole layers between amorphous silica and largely crystalline hafnia", "design": {"dopant": "Te", "codopant": null, "share": 50, "cations": 12}, "added_cations_1e14_per_cm2": {"Te": 10.88}, "method": "Learned potentials made this structure. NEP89 quenched the two films, and PET-MAD relaxed them, and then, with every mass set to 25 u, melted the middle of the stack at 5000 K, held it at 3200 K for 4.5 ps, cooled it to 1400 K in 9 ps and then to 100 K, and relaxed it. r²SCAN at 500 eV (PAW, Γ point, dipole correction) then relaxed it for up to 12 steps, towards 0.12 eV/Å. Atoms tagged 0 stayed where the potentials put them, and those tagged 2 moved as one body. The undoped stacks' and crystalline oxides' values were calculated beforehand in the DFT code, with the same PAW files. A threshold shift is the vacuum step of a blank, which is the same stack with a layer of HfO₂, less this stack's. The blank's layer has as many cations as this one. What HSE06 adds to the blank is taken from a blank with eight. No cell was tested for whether bonds still join the silica to the hafnia.", "check_against_measurements": "At this dose the method failed its check. With La, Al and Y, mean shifts from the blank were 0.37 V off, where predicting no shift gives 0.29, though the three came out in the measured order. From the stack with no layer, which wasn't the check's zero, they were 0.20 V off. The measured values were interpolated or scaled from other doses, and the other elements and quantities are unchecked at this one. No measured shift was compared for Te.", "limits": "There is no silicon channel, gate metal or fixed charge, and the layer was put at the interface by hand. The potentials have no explicit long-range electrostatics. PET-MAD's energies favour large dipoles more than r²SCAN's do, so it probably exaggerates differences between layers. The slab's free faces can set its gap. The melt's height is fixed by an assumed volume for each oxide, which the added thickness mostly repeats.", "note": "This is one small glass. Its step scatters from glass to glass by 0.6 to 1.2 V, depending on the layer, so only the mean of many is a prediction. A state's shares are as the DFT code divides it among the atoms, and another division would give other shares.", "zero_of_the_shifts": "The blank only adds HfO₂ to HfO₂, which should shift nothing, yet its vacuum step lies 0.41 ± 0.05 V from that of the stack with no layer, for an unknown cause. So the zero of these shifts is unsure by about that much, and those from the blank were mostly more negative than the measured ones.", "threshold_shift_of_all_cells_V": {"mean": -0.941, "standard_error": 0.08, "cells": 128, "mean_from_the_stack_with_no_layer": -0.531}, "r2SCAN": {"vacuum_step_hafnia_less_silica_eV": -0.927, "slab_gap_eV": 2.939, "highest_filled_state_shares": {"O": 0.8, "Si": 0.0, "Hf": 0.04, "Te": 0.16}, "lowest_empty_state_shares": {"O": 0.47, "Si": 0.0, "Hf": 0.04, "Te": 0.49}, "threshold_shift_V": -0.95, "largest_force_left_eV_per_angstrom": 0.098, "dopants": {"Te": {"effective_coordination_number": 3.41, "oxygen_bond_angstrom": 1.937, "share_of_its_oxygens_on_Si": 0.18, "share_of_its_oxygens_on_Hf": 0.59}}, "Si_O_Si_bridges": 45, "oxygens_on_one_Si": 7, "O_O_bonds": 0}, "structure_from_the_learned_potentials": {"cell_angstrom": [10.5, 10.5, 32.0], "elements": "O O O O O O Si O O O O Si O Si O O O O O O Si Si O O O Si O O Si Si O O Si O O O Si Si O O O Si O Si O Si O O O O O Si Si Si O O Si Si O Si O Si O Si O O O Si O O O Si O O O Hf O O O Hf Hf Hf O O O Hf Hf O O O O O O O O O O O Hf O O Hf O Hf O Hf O O Hf Hf O O Hf O O Hf Hf Hf O O O O O Hf Hf Hf O O O O O O Hf O O O Hf Hf O O Hf Hf O O Te Te O O O O O Te O O Te O O O O Te O Te O O Te O O Te O Te O Te O O O O O O Te Te", "tags": "100011010110110101000100011010111101001101001011100110001101101100100010121122221211212212122221111112212112212121122112222121111212211211122212111111111111111111111111111111111111", "positions_angstrom": [[0.085, 2.18, 19.12], [0.661, 9.747, 8.285], [6.392, 0.08, 6.02], [7.056, 6.276, 7.91], [9.599, 9.572, 12.096], [6.539, 4.648, 9.897], [3.548, 4.322, 8.532], [0.932, 0.359, 13.381], [1.014, 5.761, 5.662], [2.247, 8.544, 10.193], [5.759, 9.849, 12.78], [2.032, 4.522, 5.961], [4.525, 7.971, 11.422], [6.854, 9.668, 9.975], [0.21, 8.219, 6.167], [8.566, 2.436, 9.639], [8.786, 9.761, 7.01], [3.481, 5.31, 9.803], [6.623, 9.384, 8.434], [3.448, 2.837, 9.179], [7.683, 5.137, 8.841], [5.597, 0.645, 11.834], [4.848, 4.446, 7.562], [6.923, 8.059, 6.085], [3.56, 4.6, 5.309], [10.333, 6.195, 9.69], [5.228, 4.066, 12.092], [0.083, 6.417, 8.073], [1.71, 9.926, 9.531], [8.781, 2.547, 8.034], [7.016, 8.467, 11.053], [2.63, 3.825, 11.868], [1.598, 9.463, 13.958], [4.511, 1.179, 16.356], [0.452, 0.403, 5.907], [9.564, 1.619, 11.898], [10.4, 6.648, 6.463], [6.131, 1.59, 6.587], [0.904, 5.092, 10.228], [0.463, 8.204, 13.9], [1.228, 3.154, 5.512], [3.965, 3.142, 12.49], [7.602, 1.926, 7.147], [0.953, 1.858, 6.473], [10.395, 7.444, 10.798], [5.069, 4.354, 5.956], [8.798, 5.751, 9.854], [5.552, 0.08, 10.324], [6.943, 1.623, 11.827], [2.431, 1.623, 7.082], [10.278, 2.245, 7.527], [0.079, 0.355, 12.008], [8.28, 1.47, 10.896], [3.51, 1.493, 8.275], [5.62, 2.829, 5.636], [5.017, 1.381, 7.741], [5.9, 8.137, 12.276], [6.484, 4.904, 11.502], [8.871, 6.285, 5.977], [2.344, 5.172, 10.978], [0.991, 0.318, 10.679], [7.275, 6.494, 6.318], [7.861, 5.563, 14.588], [2.945, 8.021, 11.57], [2.263, 4.556, 7.573], [8.531, 4.134, 7.902], [8.202, 0.052, 10.118], [10.399, 9.663, 6.839], [6.222, 5.468, 5.563], [3.064, 0.186, 9.084], [2.65, 8.99, 12.826], [7.186, 9.444, 6.899], [10.154, 7.133, 17.434], [4.052, 10.222, 26.679], [3.691, 3.896, 22.396], [9.614, 4.235, 22.761], [9.288, 2.575, 24.677], [7.548, 7.782, 26.633], [7.554, 10.224, 26.681], [5.799, 3.823, 26.261], [9.43, 0.622, 22.322], [7.55, 1.164, 25.156], [5.717, 3.826, 16.134], [6.884, 0.601, 19.555], [4.049, 2.529, 26.628], [9.11, 3.416, 19.622], [4.054, 6.409, 25.155], [9.301, 0.045, 24.867], [0.206, 9.233, 22.776], [4.048, 4.972, 26.687], [4.251, 9.046, 22.445], [2.294, 2.569, 24.676], [0.554, 4.969, 26.691], [9.296, 7.823, 24.676], [5.803, 0.046, 24.864], [6.01, 6.269, 20.746], [2.148, 9.74, 15.424], [7.505, 4.111, 23.046], [2.463, 2.33, 22.499], [2.305, 1.512, 18.018], [8.375, 5.574, 18.876], [5.803, 9.074, 26.253], [5.797, 2.572, 24.673], [2.17, 8.792, 22.658], [7.549, 4.974, 26.691], [1.821, 3.417, 18.89], [8.188, 9.472, 22.111], [0.544, 2.527, 26.632], [9.298, 3.824, 26.266], [5.702, 7.491, 22.377], [5.802, 5.293, 24.871], [6.022, 8.926, 20.809], [7.551, 6.412, 25.161], [4.036, 1.268, 23.101], [4.096, 6.465, 23.018], [2.304, 9.071, 26.254], [0.555, 6.406, 25.158], [9.325, 7.774, 22.512], [10.19, 5.639, 13.005], [2.31, 7.818, 24.669], [7.543, 2.531, 26.634], [4.058, 7.78, 26.627], [9.302, 5.297, 24.879], [2.387, 5.411, 22.076], [4.051, 1.16, 25.154], [1.199, 0.504, 19.59], [0.201, 6.269, 23.052], [0.674, 1.257, 23.083], [0.074, 4.518, 18.518], [0.559, 7.777, 26.625], [7.452, 1.352, 23.019], [2.302, 5.291, 24.868], [9.302, 9.076, 26.259], [1.076, 3.912, 22.694], [7.559, 6.852, 23.038], [0.552, 10.218, 26.684], [7.974, 9.396, 20.002], [3.076, 10.292, 17.208], [3.848, 6.168, 15.469], [2.299, 0.043, 24.865], [0.55, 1.159, 25.158], [2.3, 3.823, 26.261], [9.328, 2.569, 21.542], [5.803, 7.822, 24.669], [4.528, 10.294, 20.891], [6.217, 2.838, 22.637], [9.817, 0.037, 20.448], [2.273, 2.146, 20.494], [7.864, 4.195, 12.096], [6.384, 6.381, 12.101], [3.838, 3.118, 14.135], [9.864, 8.884, 16.735], [4.302, 1.597, 12.1], [2.432, 6.504, 11.881], [9.601, 7.712, 12.57], [6.31, 6.719, 16.34], [4.104, 10.055, 19.05], [8.346, 8.423, 15.704], [2.417, 10.194, 21.158], [6.295, 6.024, 18.92], [2.872, 4.422, 17.439], [6.338, 8.657, 16.637], [4.432, 8.723, 16.73], [9.553, 5.017, 20.953], [5.326, 2.324, 15.135], [2.037, 7.349, 21.479], [8.845, 9.6, 18.147], [8.96, 4.388, 13.644], [4.366, 6.57, 18.527], [5.72, 5.952, 14.669], [7.953, 2.677, 17.996], [6.333, 2.233, 18.797], [2.215, 4.874, 20.206], [5.847, 7.788, 13.978], [9.007, 7.683, 20.459], [1.44, 9.574, 18.221], [6.82, 7.919, 18.489], [6.935, 3.245, 20.312], [10.141, 6.32, 19.303], [3.057, 6.28, 17.196]]}, "structure_after_r2SCAN": {"cell_angstrom": [10.5, 10.5, 32.0], "elements": "O O O O O O Si O O O O Si O Si O O O O O O Si Si O O O Si O O Si Si O O Si O O O Si Si O O O Si O Si O Si O O O O O Si Si Si O O Si Si O Si O Si O Si O O O Si O O O Si O O O Hf O O O Hf Hf Hf O O O Hf Hf O O O O O O O O O O O Hf O O Hf O Hf O Hf O O Hf Hf O O Hf O O Hf Hf Hf O O O O O Hf Hf Hf O O O O O O Hf O O O Hf Hf O O Hf Hf O O Te Te O O O O O Te O O Te O O O O Te O Te O O Te O O Te O Te O Te O O O O O O Te Te", "tags": "100011010110110101000100011010111101001101001011100110001101101100100010121122221211212212122221111112212112212121122112222121111212211211122212111111111111111111111111111111111111", "positions_angstrom": [[-0.013, 2.295, 18.765], [0.661, 9.747, 8.285], [6.392, 0.08, 6.02], [7.056, 6.276, 7.91], [9.548, 9.566, 12.071], [6.543, 4.603, 9.872], [3.548, 4.322, 8.532], [0.918, 0.322, 13.331], [1.014, 5.761, 5.662], [2.258, 8.501, 10.119], [5.723, 9.826, 12.73], [2.032, 4.522, 5.961], [4.537, 7.925, 11.343], [6.867, 9.674, 9.964], [0.21, 8.219, 6.167], [8.563, 2.445, 9.637], [8.786, 9.761, 7.01], [3.475, 5.317, 9.792], [6.623, 9.384, 8.434], [3.448, 2.837, 9.179], [7.683, 5.137, 8.841], [5.582, 0.635, 11.803], [4.848, 4.446, 7.562], [6.923, 8.059, 6.085], [3.56, 4.6, 5.309], [10.326, 6.194, 9.683], [5.215, 4.046, 12.055], [0.083, 6.417, 8.073], [1.717, 9.906, 9.515], [8.781, 2.547, 8.034], [7.036, 8.465, 11.027], [2.614, 3.811, 11.832], [1.59, 9.415, 13.848], [4.55, 1.102, 16.206], [0.452, 0.403, 5.907], [9.563, 1.613, 11.877], [10.4, 6.648, 6.463], [6.131, 1.59, 6.587], [0.89, 5.085, 10.215], [0.473, 8.155, 13.769], [1.228, 3.154, 5.512], [3.948, 3.126, 12.446], [7.602, 1.926, 7.147], [0.953, 1.858, 6.473], [10.395, 7.46, 10.761], [5.069, 4.354, 5.956], [8.789, 5.756, 9.858], [5.558, 0.078, 10.293], [6.933, 1.602, 11.812], [2.431, 1.623, 7.082], [10.278, 2.245, 7.527], [0.05, 0.328, 11.974], [8.273, 1.474, 10.887], [3.51, 1.493, 8.275], [5.62, 2.829, 5.636], [5.017, 1.381, 7.741], [5.897, 8.12, 12.212], [6.49, 4.864, 11.476], [8.871, 6.285, 5.977], [2.33, 5.163, 10.959], [0.979, 0.275, 10.661], [7.275, 6.494, 6.318], [7.911, 5.538, 14.558], [2.959, 7.991, 11.498], [2.263, 4.556, 7.573], [8.531, 4.134, 7.902], [8.208, 0.063, 10.093], [10.399, 9.663, 6.839], [6.222, 5.468, 5.563], [3.064, 0.186, 9.084], [2.664, 8.995, 12.721], [7.186, 9.444, 6.899], [9.974, 7.255, 17.123], [3.974, 10.362, 26.367], [3.595, 4.031, 22.014], [9.542, 4.384, 22.455], [9.21, 2.716, 24.366], [7.47, 7.922, 26.322], [7.476, 10.365, 26.37], [5.722, 3.963, 25.95], [9.342, 0.76, 22.031], [7.473, 1.305, 24.845], [5.639, 3.764, 16.11], [6.776, 0.71, 19.279], [3.972, 2.669, 26.317], [9.022, 3.524, 19.326], [3.976, 6.55, 24.844], [9.223, 0.186, 24.556], [0.117, 9.368, 22.478], [3.971, 5.113, 26.375], [4.15, 9.17, 22.158], [2.216, 2.709, 24.365], [0.477, 5.109, 26.38], [9.218, 7.963, 24.364], [5.725, 0.186, 24.553], [5.918, 6.382, 20.487], [2.132, 9.659, 15.31], [7.442, 4.239, 22.743], [2.375, 2.461, 22.184], [2.276, 1.58, 17.763], [8.268, 5.688, 18.597], [5.726, 9.214, 25.942], [5.719, 2.713, 24.362], [2.072, 8.918, 22.359], [7.472, 5.114, 26.379], [1.711, 3.528, 18.556], [8.11, 9.605, 21.828], [0.467, 2.667, 26.32], [9.22, 3.964, 25.954], [5.618, 7.616, 22.097], [5.725, 5.434, 24.56], [5.948, 9.068, 20.584], [7.473, 6.553, 24.85], [3.957, 1.405, 22.79], [4.01, 6.594, 22.713], [2.227, 9.211, 25.943], [0.477, 6.547, 24.847], [9.236, 7.912, 22.206], [10.19, 5.664, 12.895], [2.232, 7.958, 24.358], [7.466, 2.671, 26.323], [3.98, 7.92, 26.315], [9.225, 5.437, 24.568], [2.292, 5.54, 21.731], [3.973, 1.3, 24.842], [1.08, 0.636, 19.338], [0.117, 6.408, 22.736], [0.59, 1.391, 22.774], [-0.048, 4.638, 18.19], [0.482, 7.918, 26.314], [7.359, 1.499, 22.698], [2.225, 5.431, 24.557], [9.224, 9.216, 25.948], [0.996, 4.05, 22.396], [7.486, 6.979, 22.738], [0.475, 10.358, 26.373], [7.875, 9.508, 19.716], [3.004, 10.312, 17.058], [3.891, 6.161, 15.231], [2.221, 0.183, 24.554], [0.472, 1.299, 24.847], [2.223, 3.963, 25.95], [9.272, 2.699, 21.232], [5.726, 7.962, 24.358], [4.445, 10.403, 20.636], [6.146, 2.988, 22.329], [9.706, 0.171, 20.153], [2.144, 2.287, 20.189], [7.85, 4.154, 12.103], [6.405, 6.357, 12.035], [3.816, 3.082, 14.085], [9.718, 9.001, 16.442], [4.287, 1.585, 12.049], [2.43, 6.494, 11.86], [9.564, 7.705, 12.507], [6.309, 6.749, 16.202], [4.03, 9.996, 18.84], [8.234, 8.557, 15.385], [2.33, 10.362, 20.904], [6.203, 6.083, 18.678], [2.703, 4.545, 17.084], [6.22, 8.695, 16.436], [4.333, 8.646, 16.537], [9.494, 5.145, 20.64], [5.326, 2.312, 15.04], [1.957, 7.488, 21.166], [8.683, 9.698, 17.837], [9.014, 4.409, 13.593], [4.252, 6.52, 18.288], [5.76, 5.935, 14.56], [7.845, 2.734, 17.752], [6.225, 2.347, 18.562], [2.075, 4.985, 19.868], [5.844, 7.759, 13.89], [8.93, 7.812, 20.158], [1.334, 9.671, 18.021], [6.682, 7.996, 18.284], [6.866, 3.348, 20.062], [10.04, 6.43, 18.982], [3.0, 6.387, 16.896]]}, "run_times": ["melt and quench of 2 cells with the learned potential PET-MAD, 64 runs (180 atoms): 2,871 to 10,060 s each on 4 vCPUs (AMD EPYC, Intel Xeon).", "r²SCAN relaxation, 128 runs (180 atoms): 181 to 1,734 s each on 16 vCPUs (AMD EPYC, Intel Xeon).", "HSE06 single point, 4 runs (180 atoms): 1,315 to 2,470 s each on 16 vCPUs (Intel Xeon)."]}